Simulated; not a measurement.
{"formula": "Ga8As7P", "space_group": "F-43m", "property": "surface energy and band edges", "of": {"face": "(1 0 0)", "terminations": ["half a plane of Ga, with As3P at 1.40 Å beneath it as cut", "half a plane of Ga, with 4 As at 1.42 Å beneath it as cut"]}, "method": {"name": "r²SCAN on a slab, with HSE06 for the band edges that are marked so", "program": "dft", "known_error": "In our tests on ten faces, ionisation energies were on average 0.4 eV off in HSE06 and 0.8 in r²SCAN, and up to 1.1 and 1.7 too low (MgO), and seven faces' affinities 0.3 and 0.4 eV off on average, and up to 0.9 and 1.2; the surface energy is untested."}, "notes": ["The cut leaves half of one plane on each side, and a face that ends in a whole plane can have very different values.", "The cut breaks 11.0 Ga–As (2.44 to 2.46 Å) and 1.6 Ga–P (2.40 Å) bonds per nm², for the two new faces together.", "The slab's two sides differ, so its energy and stress are their means, and any pair of numbers is in the order of the terminations.", "The slab is bare and stoichiometric. A learned potential (PET-OMat) chose its cut and starting positions, from which r²SCAN relaxed it, with its middle held. A reconstruction may have been missed.", "The remaining notes are on the crystal's structure and ground state.", "The gap in r²SCAN is typically 20 to 30% too narrow, by our tests."], "caution": "Some of these results are doubtful; see the notes after them.", "structure": {"cell": {"a": 11.278}, "sites": [["Ga", "16e", 0.1251, 0.1251, 0.1251], ["Ga", "16e", 0.6227, 0.6227, 0.6227], ["As", "4a", 0, 0, 0], ["As", "24g", -0.0001, 0.25, 0.25], ["P", "4b", 0.5, 0.5, 0.5]], "relaxed_in": "r²SCAN", "starting_structure": "an ordered model of a disordered alloy, made by putting other elements into a structure from the Materials Project or the Crystallography Open Database and relaxing it with the learned potential PET-OMat", "slab": {"atoms": 48, "thickness_A": 16.9, "surface_cell": {"a": 7.97, "b": 7.97, "gamma": 90.0}}}, "values": {"mean_surface_energy_J_per_m2": 1.0, "ionisation_energy_eV": [4.82, 4.79], "electron_affinity_eV": [3.72, 3.69], "ionisation_energy_hse06_eV": [4.98, 4.95], "electron_affinity_hse06_eV": [3.48, 3.46], "mean_tensile_surface_stress_averaged_over_directions_N_per_m": 0.0, "outer_atoms_move_out_from_slab_middle_A": [{"Ga": -1.12}, {"Ga": -1.15}]}, "ground_state": {"method": "r²SCAN", "program": "dft", "energy_above_hull_meV_per_atom": 3, "magnetic_order": "none"}, "notes_on_the_results": {"notes": ["Relaxing moves Ga atoms by up to 1.2 Å, so the values are of a face that has rearranged, and may no longer end as it was cut."]}, "run_times": {"this_property": ["The learned potential PET-OMat, first guess at the structure, which DFT may not use (16 atoms): 8 s on 4 vCPUs (AMD EPYC).", "The learned potential PET-OMat, screening and relaxations of candidate slabs, 4 runs (at most 128 atoms): from 94 s (1 face) to 2.9 min (7 faces) on 16 vCPUs (AMD EPYC), summing to 7.9 min.", "r²SCAN single point, 17 runs: from 13 s (32 atoms, 9 k-points, cell with vacuum) to 6.0 min (96 atoms, 28 k-points, cell with vacuum) on 16 vCPUs (AMD EPYC), summing to 26 min.", "r²SCAN single point, 7 runs: from 23 s (16 atoms, 36 k-points) to 2.9 min (16 atoms, 490 k-points) on 4 vCPUs (AMD EPYC), summing to 6.7 min.", "r²SCAN relaxation in a fixed cell, 4 runs (cell with vacuum): from 24 s (32 atoms, 9 k-points, 4 steps) to 1.7 min (80 atoms, 6 k-points, 5 steps) on 16 vCPUs (AMD EPYC), summing to 3.4 min.", "r²SCAN single point with band energies, 2 runs (cell with vacuum): 71 s (48 atoms, 9 k-points, bands at 16 k-points) and 2.9 min (80 atoms, 6 k-points, bands at 14 k-points) on 16 vCPUs (AMD EPYC).", "r²SCAN single point with band energies, 2 runs (16 atoms, bands at 1 k-point): 10 s (3×3×3 k-mesh) and 13 s (4×4×4 k-mesh) on 4 vCPUs (AMD EPYC).", "HSE06 single point (16 atoms, 4×4×4 k-mesh): 37 s on 16 vCPUs (AMD EPYC).", "HSE06 single point, 2 runs (4 k-points, cell with vacuum): 9.0 min (32 atoms) and 33 min (48 atoms) on 16 vCPUs (AMD EPYC).", "Together these used 23 vCPU-hours.", "These runs were for 6 cuts of its faces together."]}}